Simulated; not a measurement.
{"formula": "Tl2Mg2US6", "space_group": "C2/m", "property": "electric field gradients and quadrupole couplings", "method": {"name": "r²SCAN+rVV10", "program": "dft", "known_error": "In our tests on 74 crystals, 83 quadrupole couplings of various elements lay typically 10% from the measured ones, and within 25% four times in five, though small ones can be far off."}, "notes": ["The gradients are for atoms at rest. Vzz is the tensor's principal value of largest size. A coupling is the size of eQVzz/h, for the isotope's tabulated quadrupole moment Q (Stone, IAEA, INDC(NDS)-0833, 2021). A site's number counts its element's sites in the structure's order. The gradients are calculated with harder PAW data than usual, which can change the gradients at elements other than U by about a tenth.", "Spin–orbit coupling is left out, which can move the gradients at and beside Tl and U. In our tests it moved some heavy elements' by next to nothing, and Bi's in Bi₂Se₃ by over half.", "The remaining notes are on the crystal's structure and ground state.", "Without spin–orbit coupling, a narrow gap in r²SCAN+rVV10 of a compound of Sb, Te, Hg or Tl can be too wide as well as too narrow.", "With spin–orbit coupling a gap in r²SCAN+rVV10 is usually too narrow, so it needn't be nearer the real one than the gap without."], "caution": "Some of these results are doubtful; see the notes after them.", "structure": {"cell": {"a": 6.452, "b": 11.254, "c": 7.817, "beta": 106.53}, "sites": [["Tl", "4g", 0, 0.1682, 0], ["Mg", "4h", 0, 0.3314, 0.5], ["U", "2c", 0, 0, 0.5], ["S", "4i", 0.2608, 0, 0.3068], ["S", "8j", 0.229, 0.1625, 0.6924]], "relaxed_in": "r²SCAN+rVV10", "starting_structure": "a calculated one from the Alexandria database"}, "values": {"sites": {"Tl": {"Vzz_1e21_V_per_m2": -8.43, "asymmetry": 0.13}, "Mg": {"Vzz_1e21_V_per_m2": 0.111, "asymmetry": 0.08, "isotope": "25Mg", "quadrupole_coupling_size_MHz": 0.534, "highest_NQR_line_MHz": 0.16}, "U": {"Vzz_1e21_V_per_m2": 3.36, "asymmetry": 0.19, "Vzz_axis": "at 46° to its shortest bond (to S)"}, "S1": {"Vzz_1e21_V_per_m2": -2.12, "asymmetry": 0.87, "isotope": "33S", "quadrupole_coupling_size_MHz": 3.55, "highest_NQR_line_MHz": 1.99}, "S2": {"Vzz_1e21_V_per_m2": 1.96, "asymmetry": 0.49, "isotope": "33S", "quadrupole_coupling_size_MHz": 3.29, "highest_NQR_line_MHz": 1.71}}}, "ground_state": {"method": "r²SCAN+rVV10", "program": "dft", "energy_above_hull_meV_per_atom": 46, "magnetic_order": "none"}, "notes_on_the_results": {"notes": ["Where the asymmetry is near 1, Vzz's sign and axis say little."]}, "run_times": {"this_property": ["r²SCAN+rVV10 single point with electric field gradients (11 atoms, 180 k-points, 800 eV cutoff): 52 s on 16 vCPUs (Intel Xeon)."]}}